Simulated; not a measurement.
{"formula": "Sc5RuPt4", "space_group": "P4/mmm", "property": "relaxed structure and formation energy", "method": {"name": "r²SCAN", "program": "our DFT code", "known_error": "On alloys and other crystals with few anions or none in our tests, it missed measured formation enthalpies by 0.05 eV per atom and volumes by 1.5% on average. Its competing phases and elements may have used one too. Put on one zero, their energies agreed within 0.13 meV per atom in nine of ten, but about one magnetic run in fifty ended in another state."}, "notes": ["A learned potential took the relaxation's first steps, and DFT finished it. No distortion of lower symmetry was looked for, except any that an order of spins or orbitals brings, so the crystal may be unstable against one.", "The values with spin–orbit coupling rest on a further run, with no atom moved. All the others leave it out. In our tests on six compounds, our DFT code and VASP differed by 0.01 eV per atom on average in the coupling's effect on the formation energy.", "The hull is built from a list of measured and predicted phases of these elements, in the same method. Most of those were relaxed by a learned potential and then loosely by DFT, which in a few left the potential's cell as it was.", "In our tests the cohesive energies of 22 transition metals missed by 0.4 eV per atom on average, and a compound carries its elements' errors in proportion.", "The states at the Fermi level are averaged over about 0.1 eV.", "A label such as Sc1 counts that element's sites, in the structure's order.", "The formation energy is relative to hcp Sc (ferromagnetic in r²SCAN, unlike the real metal; the moments lower that metal by about 40 meV per Sc atom), hcp Ru and fcc Pt.", "Our list of phases has no other structure of this formula, so none was compared."], "structure": {"cell": {"a": 3.268, "c": 16.282}, "sites": [["Sc", "1a", 0, 0, 0], ["Sc", "2g", 0, 0, 0.2034], ["Sc", "2g", 0, 0, 0.4058], ["Ru", "1d", 0.5, 0.5, 0.5], ["Pt", "2h", 0.5, 0.5, 0.1026], ["Pt", "2h", 0.5, 0.5, 0.303]], "relaxed_in": "r²SCAN", "before_relaxation": {"source": "a calculated one from the Alexandria database", "space_group": "P4/mmm", "cell": {"a": 3.26, "c": 16.577}, "sites": [["Sc", "1a", 0, 0, 0], ["Sc", "2g", 0, 0, 0.2044], ["Sc", "2g", 0, 0, 0.4063], ["Ru", "1d", 0.5, 0.5, 0.5], ["Pt", "2h", 0.5, 0.5, 0.1032], ["Pt", "2h", 0.5, 0.5, 0.3039]]}}, "values": {"formation_energy_eV_per_atom": -1.193, "energy_above_hull_meV_per_atom": 15, "cohesive_energy_eV_per_atom": 6.11, "band_gap_eV": 0.0, "states_at_fermi_level_per_eV_per_atom": 0.46, "unenhanced_sommerfeld_coefficient_mJ_per_K2_per_mol_of_atoms": 1.08, "density_g_per_cm3": 10.57, "volume_Å3_per_atom": 17.39, "magnetic_order": "none", "formation_energy_with_spin_orbit_eV_per_atom": -1.17, "band_gap_with_spin_orbit_eV": 0.0, "states_at_fermi_level_with_spin_orbit_per_eV_per_atom": 0.48, "dimensions_of_bonding": 3, "is_polar": false, "nearest_neighbours_Å": {"Sc–Ru": 2.77, "Sc–Pt": 2.82}, "neighbours": {"Sc1": "8 Pt at 2.85 Å and 6 Sc (4 at 3.27 and 2 at 3.31 Å)", "Sc2": "8 Pt (4 at 2.82 and 4 at 2.83 Å) and 6 Sc (4 at 3.27, 1 at 3.30 and 1 at 3.31 Å)", "Sc3": "4 Ru at 2.77 Å, 4 Pt at 2.85 Å and 6 Sc (1 at 3.07, 4 at 3.27 and 1 at 3.30 Å)", "Ru": "8 Sc at 2.77 Å, 2 Pt at 3.21 Å and 4 Ru at 3.27 Å", "Pt1": "8 Sc (4 at 2.83 and 4 at 2.85 Å) and 6 Pt (1 at 3.26, 4 at 3.27 and 1 at 3.34 Å)", "Pt2": "8 Sc (4 at 2.82 and 4 at 2.85 Å), 1 Ru at 3.21 Å and 5 Pt (1 at 3.26 and 4 at 3.27 Å)"}, "lowest_mixture_of_other_formulas": [{"formula": "ScPt", "space_group": "Cmcm", "share_of_atoms": 0.6, "formation_energy_eV_per_atom": -1.32, "structure_is_from": "OQMD"}, {"formula": "Sc2RuPt", "space_group": "P4/mmm", "share_of_atoms": 0.4, "formation_energy_eV_per_atom": -1.041, "structure_is_from": "Alexandria"}], "energy_above_that_mixture_meV_per_atom": 15}, "notes_on_the_results": {"notes": ["The ScPt in the mixture lies 15 meV per atom below a measured form, which is in space group Pm-3m (COD 1523662).", "The relaxed crystal is itself among the listed phases, one from Alexandria.", "No lower state came from starting with parallel or opposed spins."]}, "run_times": {"relaxation_and_ground_state": ["The learned potential PET-MAD, first guess at the structure, which DFT may not use (10 atoms): 13 s on 4 vCPUs (AMD EPYC).", "Our DFT code, r²SCAN single point, 9 runs (10 atoms): from 15 s (50 k-points, spin-polarised) to 42 s (256 k-points, spin-polarised, light settings) on 4 vCPUs, summing to 3.9 min.", "Our DFT code, r²SCAN single point, 2 runs (20 atoms, 128 k-points, spin-polarised, light settings): 15 s each on 16 vCPUs (AMD EPYC).", "Our DFT code, r²SCAN relaxation (10 atoms, 256 k-points, 6 steps): 14 s on 16 vCPUs (AMD EPYC).", "Our DFT code, r²SCAN single point with band energies (10 atoms, 288 k-points, bands at 141 k-points): 10 s on 16 vCPUs (AMD EPYC).", "Our DFT code, r²SCAN single point with density of states (10 atoms, 98 k-points, 784-point k-mesh for the density of states): 19 s on 4 vCPUs (AMD EPYC).", "Our DFT code, r²SCAN+SOC single point with density of states (10 atoms, 98 k-points, 784-point k-mesh for the density of states): 21 s on 16 vCPUs (AMD EPYC).", "Together these used 38 vCPU-minutes."]}}